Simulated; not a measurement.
{"material": "amorphous C₅₈Si₄₂ at 2.315 g/cm³", "family": "covalent amorphous films", "design": {"base": "Si", "second": "C", "second_percent": 58, "third": null, "third_percent": 0, "fourth": null, "fourth_percent": 0, "packing": 87}, "nominal_atomic_percent": {"C": 58.0, "Si": 42.0}, "method": "One cell of this glass, which learned potentials quenched from the melt and DFT then relaxed. One cell's values scatter about the glass's. Springs hindered gas molecules from forming while it was hot, and where there is Si they also hinder any O from bonding to C or H. The density is an input. So fast a quench leaves far more dangling bonds than a real film has, and the composition may really crystallise or unmix. VASP then calculated the cells in r²SCAN+rVV10 at one k-point, without spin. A cell counts as relaxed if no force is over 0.15 eV/Å. A learned potential proposes how the ions follow a strain or a field, and directions in which it slides are pinned. That can leave one cell's modulus a fifth too high. The moduli are Voigt's averages, an upper bound. Neighbours are counted within 0.4 Å of the sum of their covalent radii but not across four-membered rings, and their means are over the atoms other than hydrogen. The mean bond length averages each kind of bond's median, and leaves out bonds to hydrogen. The formation energy is from the elements' crystals and molecules, whose runs had their own cutoff and k-meshes, with no correction. The electrons' responses are plain r²SCAN's. The spectrum is of independent electrons on a finer mesh, with the empty bands raised by HSE06's shift. The index is at 633 nm, from ε∞ in a finite field, with that spectrum's dispersion. A defect's absorption can pull a cell's index below √ε∞.", "check_against_measurements": {"summary": "Against measurements on deposited films, at their measured densities, this method's mean error, and its root-mean-square error in a change, were: Young's modulus 15% high and 31% (9 cases, and 4 with no value); index 31% high and 76% (10 cases, and 7 with no value); dielectric constant κ 4% low and 23% (13 cases, and 1 with no value). Over amorphous materials of all sorts, they were 1% high and 2% for 50 bond lengths, and 1% high and 13% for 53 coordination numbers. The index did no better than predicting no change. No formation energy or thermal conductivity was compared.", "properties": {"Young's modulus": {"bar": "missed, with an error in a change of 31%, against a bar of 22% and 143% for predicting no change", "least_change_taken_as_resolved": "37%"}, "dielectric constant κ": {"bar": "missed, with an error in a change of 23%, against a bar of 15% and 40% for predicting no change", "least_change_taken_as_resolved": "27%"}, "mean bond length": {"bar": "missed, with an error in a change of 2.7% among films, against a bar of 2% and 22% for predicting no change", "least_change_taken_as_resolved": "4%"}, "mean coordination number": {"bar": "missed, with an error in a change of 13% (15% among films), against a bar of 10% and 69% for predicting no change", "least_change_taken_as_resolved": "17%"}}, "failed": {"refractive index": "an error in a change of 76%, against a bar of 3.5% and 18% for predicting no change"}}, "atoms_in_the_cell": {"C": 58, "Si": 42}, "density_g_per_cm3": 2.315, "youngs_modulus_gpa": 197.496, "mean_coordination": 3.78, "mean_bond_length_angstrom": 1.856, "formation_energy_ev_per_atom": 0.408, "pressure_gpa": -6.879, "static_dielectric_constant": 10.288, "refractive_index": 2.701, "bulk_modulus_gpa": 107.141, "shear_modulus_gpa": 82.788, "electronic_dielectric_constant": 7.009, "hse06_gap_between_levels_at_gamma_ev": 1.121, "failures": [], "structure_from_the_learned_potential": {"cubic_cell_side_angstrom": 11.041, "positions_angstrom": {"C": [[7.996, 10.217, 7.73], [9.924, 3.116, 6.245], [0.14, 7.372, 5.959], [7.751, 9.57, 2.351], [10.122, 0.121, 0.358], [3.654, 2.15, 7.342], [9.682, 8.406, 3.966], [0.946, 4.81, 0.447], [7.522, 3.443, 5.6], [10.016, 0.709, 8.124], [10.165, 8.512, 8.577], [0.66, 1.673, 1.12], [10.306, 7.757, 0.91], [0.979, 2.973, 8.782], [5.662, 5.52, 10.112], [6.059, 2.472, 8.463], [6.299, 4.242, 6.083], [8.553, 6.216, 10.167], [5.894, 0.654, 5.715], [7.63, 1.112, 0.725], [7.733, 9.23, 10.351], [6.95, 8.689, 5.353], [8.772, 0.461, 5.159], [5.301, 3.064, 3.533], [3.775, 3.198, 0.606], [8.487, 3.361, 6.825], [9.086, 9.054, 7.405], [4.438, 6.36, 5.273], [1.646, 7.295, 6.606], [5.418, 10.905, 8.967], [1.84, 3.101, 3.193], [6.076, 7.888, 7.817], [10.188, 10.941, 1.815], [0.199, 5.782, 3.241], [6.888, 5.224, 7.096], [7.188, 4.157, 1.385], [11.008, 1.155, 11.036], [1.692, 4.165, 5.888], [8.238, 4.743, 7.504], [3.792, 2.327, 10.448], [7.385, 6.828, 2.723], [8.297, 1.198, 3.857], [8.781, 5.683, 5.235], [9.047, 3.099, 9.815], [0.811, 10.263, 6.224], [8.118, 6.024, 6.478], [6.999, 7.02, 1.428], [0.159, 0.958, 2.331], [9.953, 3.559, 4.687], [3.931, 5.197, 7.851], [8.529, 4.356, 4.645], [6.229, 1.545, 0.608], [3.056, 4.715, 9.055], [0.786, 0.812, 5.738], [10.948, 5.393, 8.43], [3.886, 9.342, 5.765], [8.544, 0.421, 8.552], [3.104, 1.059, 4.458]], "Si": [[6.708, 2.033, 4.612], [7.429, 5.022, 3.114], [7.884, 2.303, 8.438], [7.793, 8.374, 3.748], [9.203, 4.939, 9.131], [7.101, 5.685, 0.144], [5.237, 1.029, 7.559], [1.73, 3.306, 1.3], [1.293, 1.22, 3.854], [4.994, 3.587, 7.379], [5.584, 3.007, 1.572], [10.277, 6.688, 4.465], [7.404, 10.537, 5.93], [4.171, 4.684, 10.493], [10.804, 10.117, 7.875], [5.614, 6.124, 8.364], [5.337, 1.359, 10.062], [0.114, 6.131, 1.463], [3.566, 2.578, 3.648], [2.81, 2.765, 8.932], [0.724, 4.304, 4.183], [6.53, 9.481, 8.798], [2.966, 5.767, 6.3], [8.471, 10.976, 10.46], [9.878, 9.006, 2.185], [0.09, 7.068, 7.741], [1.199, 4.726, 9.649], [4.301, 10.953, 5.194], [5.202, 8.006, 5.913], [9.302, 7.863, 10.321], [10.648, 2.008, 9.432], [2.322, 2.137, 6.066], [7.164, 8.738, 0.933], [7.7, 7.806, 6.851], [10.361, 9.054, 5.574], [0.358, 3.952, 7.23], [8.263, 0.237, 2.291], [8.462, 2.883, 0.698], [10.077, 1.265, 6.243], [5.524, 5.034, 4.562], [2.218, 8.979, 6.187], [9.622, 2.391, 3.131]]}}, "structure_relaxed_by_dft": {"cubic_cell_side_angstrom": 11.041, "positions_angstrom": {"C": [[7.985, 10.2, 7.734], [9.916, 3.119, 6.348], [0.121, 7.374, 5.998], [7.884, 9.61, 2.363], [10.172, 10.998, 0.336], [3.631, 2.134, 7.362], [9.699, 8.379, 3.994], [0.822, 4.769, 0.477], [7.494, 3.421, 5.614], [10.004, 0.699, 8.11], [10.158, 8.482, 8.61], [0.648, 1.522, 1.086], [10.326, 7.711, 0.928], [0.985, 2.939, 8.866], [5.633, 5.719, 10.11], [6.01, 2.46, 8.496], [6.269, 4.219, 6.082], [8.553, 6.197, 10.161], [5.865, 0.657, 5.741], [7.841, 1.065, 0.745], [7.722, 9.198, 10.352], [6.941, 8.717, 5.328], [8.746, 0.498, 5.187], [5.276, 3.099, 3.469], [4.228, 3.318, 0.41], [8.435, 3.343, 6.852], [9.096, 9.063, 7.396], [4.426, 6.379, 5.209], [1.652, 7.287, 6.643], [5.394, 10.856, 8.992], [1.706, 3.051, 3.21], [6.058, 7.903, 7.753], [10.383, 10.761, 1.805], [0.204, 5.76, 3.28], [6.867, 5.225, 7.081], [7.22, 4.234, 1.348], [10.95, 1.043, 10.996], [1.709, 4.12, 5.926], [8.197, 4.729, 7.49], [3.924, 2.357, 10.487], [7.447, 6.867, 2.736], [8.313, 1.272, 3.881], [8.778, 5.637, 5.236], [8.99, 3.094, 9.706], [0.784, 10.268, 6.157], [8.105, 6.016, 6.459], [6.985, 7.077, 1.466], [0.408, 0.667, 2.212], [10.003, 3.623, 4.906], [3.93, 5.214, 7.85], [8.473, 4.315, 4.682], [6.466, 1.667, 0.523], [3.034, 4.715, 9.073], [0.753, 0.812, 5.716], [10.943, 5.371, 8.449], [3.864, 9.344, 5.726], [8.53, 0.404, 8.55], [3.095, 1.113, 4.455]], "Si": [[6.672, 2.017, 4.619], [7.443, 5.046, 3.067], [7.85, 2.27, 8.392], [7.829, 8.418, 3.76], [9.182, 4.943, 9.101], [7.09, 5.783, 0.135], [5.199, 1.001, 7.594], [1.082, 3.277, 1.464], [1.285, 1.17, 3.821], [4.969, 3.579, 7.371], [5.731, 3.061, 1.538], [10.293, 6.675, 4.498], [7.385, 10.544, 5.95], [4.159, 4.885, 10.494], [10.782, 10.087, 7.889], [5.601, 6.179, 8.328], [5.449, 1.311, 10.053], [0.082, 6.146, 1.516], [3.526, 2.616, 3.578], [2.834, 2.795, 8.965], [0.709, 4.304, 4.269], [6.531, 9.452, 8.788], [2.983, 5.773, 6.302], [8.515, 10.902, 10.457], [9.912, 8.951, 2.203], [0.102, 7.059, 7.773], [1.158, 4.685, 9.674], [4.27, 10.976, 5.211], [5.197, 8.011, 5.878], [9.31, 7.827, 10.328], [10.595, 1.965, 9.427], [2.298, 2.128, 6.077], [7.173, 8.802, 0.965], [7.705, 7.814, 6.82], [10.352, 9.078, 5.6], [0.383, 3.926, 7.303], [8.449, 0.283, 2.312], [8.087, 2.861, 0.324], [10.054, 1.258, 6.262], [5.513, 5.033, 4.554], [2.197, 8.982, 6.161], [9.361, 2.811, 3.306]]}}, "run_times": ["melt and quenches on learned NEPs in LAMMPS, and an anneal on PET-MAD-S 1.6, 6 runs (100 atoms): 2,524 to 6,556 s each on 4 vCPUs (AMD EPYC, Intel Xeon).", "r²SCAN+rVV10 relaxation in VASP, 6 runs (100 atoms): 642 to 1,335 s each on 16 vCPUs (AMD EPYC).", "r²SCAN response to a field in VASP, 4 runs (100 atoms): 822 to 2,438 s each on 16 vCPUs (AMD EPYC, Intel Xeon).", "r²SCAN response to a field in VASP (again, by damped steps, as the Born charges had missed their sum rule), 3 runs (100 atoms): 4,367 to 6,163 s each on 16 vCPUs (AMD EPYC).", "r²SCAN+rVV10 force constants in VASP, 4 runs (100 atoms): 587 to 755 s each on 16 vCPUs (AMD EPYC).", "r²SCAN+rVV10 elastic constants in VASP, 6 runs (100 atoms): 860 to 1,352 s each on 16 vCPUs (AMD EPYC).", "HSE06 levels in VASP, 4 runs (100 atoms): 78 to 129 s each on 16 vCPUs (AMD EPYC).", "r²SCAN optical spectrum in VASP, 4 runs (100 atoms): 385 to 578 s each on 16 vCPUs (AMD EPYC)."]}